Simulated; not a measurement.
{"series": "A molecule parts over two of the surface's atoms (the etchant: HBr; the proton's relay: none; the surface: bare anatase TiO₂(001); the atoms to which its halves are drawn: Ti and O; the earlier steps' gas: HBr)", "what_changes": "the number of earlier steps on that atom", "about": "These values are gathered from the members' own records, and the series may have further members that aren't given here. A pair of members is compared in the methods that have both. The methods disagree on it if two put it in opposite orders, each by more than any stated margin, and it's otherwise too close to tell if one is within that margin. Signs are counted likewise. A percentage is null where the mean size is within the margin. Agreement between methods doesn't show that they're right.", "quantities": [{"quantity": "the largest rise on the whole way from the reactants to the products, any desorption included, in eV", "methods_and_checks": ["Plane-wave PAW DFT on slabs in the DFT code, with no zero-point terms. A learned potential proposed the structures, r²SCAN+rVV10 converged them, and any other method is a single point on those. This sort of step hasn't been checked against measurements. Where 17 saddles from the same search were set against experiments, mostly for small molecules on silicon and metals, r²SCAN+rVV10's energy from the gas was off by 0.38 eV on average (70% of their mean size), and too low in 16. RPBE has no dispersion term, so can put a state that dispersion binds, as it does a large adsorbed molecule, far too high. The methods' agreement is therefore also counted without it."], "members": [{"member": "0", "note": "No saddle was found. Its own record lists a doubt.", "r²SCAN+rVV10": 0.0}, {"member": "1", "note": "No saddle was found, and the barrier is unknown."}, {"member": "2", "note": "Its own record lists a doubt. It counts from a form of the surface 1.27 eV below the prepared one. In its path's product the new halogen lies nearer to a second cation, Ti93.", "r²SCAN+rVV10": 0.91, "HSE06-D3(BJ)": 1.0, "rev-vdW-DF2": 1.0, "RPBE": 1.67, "ωB97M-V": 1.14}, {"member": "3", "note": "The reacting atom loses a halogen on the way, so the path doesn't end in the named product. Its path starts after some of the surface's atoms have changed their bonds, whose barrier wasn't calculated. On its path the gas has already split at other atoms by intermediate 2, at -1.07 eV in r²SCAN+rVV10, and the way on to the named cation is uphill. In its path's product the new halogen lies nearer to a second cation, Ti96."}]}, {"quantity": "the reaction energy, in eV", "methods_and_checks": ["Plane-wave PAW DFT on slabs in the DFT code, with no zero-point terms. A learned potential proposed the structures, r²SCAN+rVV10 converged them, and any other method is a single point on those. This sort of step hasn't been checked against measurements. Where 17 saddles from the same search were set against experiments, mostly for small molecules on silicon and metals, r²SCAN+rVV10's energy from the gas was off by 0.38 eV on average (70% of their mean size), and too low in 16. RPBE has no dispersion term, so can put a state that dispersion binds, as it does a large adsorbed molecule, far too high. The methods' agreement is therefore also counted without it."], "members": [{"member": "0", "note": "Its own record lists a doubt. Its path ends as Br (on 1 Ti) + H (on 1 O), with the surface's Ti91–O101 parted.", "r²SCAN+rVV10": -2.28, "HSE06-D3(BJ)": -2.5, "rev-vdW-DF2": -2.02, "RPBE": -1.69, "ωB97M-V": -2.2}, {"member": "2", "note": "Its own record lists a doubt. It counts from a form of the surface 1.27 eV below the prepared one. Its path ends as *TiBr₂–Br + H (on 1 O), where Br113 is shared with Ti93. It's to the lowest product found, which is at another bond or site than the path. The path's own is -0.61 eV in r²SCAN+rVV10. The lowest product also has Ti94–O103 and Ti96–Br109 formed, and Ti94–Br109 parted, which its energy includes. The lowest product found is another form of *TiBr₂–Br + H (on 1 O).", "r²SCAN+rVV10": -0.73, "HSE06-D3(BJ)": -0.63, "rev-vdW-DF2": -0.53, "RPBE": 0.27, "ωB97M-V": -0.63}, {"member": "3", "note": "Other bonds changed too, so its value isn't this step's. Its path starts after some of the surface's atoms have changed their bonds, whose barrier wasn't calculated. On its path the gas has already split at other atoms by intermediate 2, at -1.07 eV in r²SCAN+rVV10, and the way on to the named cation is uphill. In its path's product the new halogen lies nearer to a second cation, Ti96."}], "agreement": {"margin": 0.03, "all methods but RPBE": {"on_each_member's_sign": {"agree": 2, "disagree": 0}, "on_each_pair's_order": {"agree": 1, "disagree": 0}}, "all methods": {"on_each_member's_sign": {"agree": 1, "disagree": 1}, "on_each_pair's_order": {"agree": 1, "disagree": 0}}, "HSE06-D3(BJ) against r²SCAN+rVV10": {"on_each_member's_sign": {"agree": 2, "disagree": 0}, "on_each_pair's_order": {"agree": 1, "disagree": 0}, "mean_difference": -0.06, "mean_absolute_difference_as_percent_of_the_mean_size": 10.6, "mean_absolute_difference_in_changes_between_members_as_percent_of_their_mean_size": 20.6}, "rev-vdW-DF2 against r²SCAN+rVV10": {"on_each_member's_sign": {"agree": 2, "disagree": 0}, "on_each_pair's_order": {"agree": 1, "disagree": 0}, "mean_difference": 0.23, "mean_absolute_difference_as_percent_of_the_mean_size": 15.3, "mean_absolute_difference_in_changes_between_members_as_percent_of_their_mean_size": 3.9}, "ωB97M-V against r²SCAN+rVV10": {"on_each_member's_sign": {"agree": 2, "disagree": 0}, "on_each_pair's_order": {"agree": 1, "disagree": 0}, "mean_difference": 0.09, "mean_absolute_difference_as_percent_of_the_mean_size": 6.0, "mean_absolute_difference_in_changes_between_members_as_percent_of_their_mean_size": 1.3}, "RPBE against r²SCAN+rVV10": {"on_each_member's_sign": {"agree": 1, "disagree": 1}, "on_each_pair's_order": {"agree": 1, "disagree": 0}, "mean_difference": 0.795, "mean_absolute_difference_as_percent_of_the_mean_size": 52.8, "mean_absolute_difference_in_changes_between_members_as_percent_of_their_mean_size": 26.5}}}, {"quantity": "the adsorption energy, in eV", "methods_and_checks": ["Plane-wave PAW DFT on slabs in the DFT code, with no zero-point terms. A learned potential proposed the structures, r²SCAN+rVV10 converged them, and any other method is a single point on those. This sort of step hasn't been checked against measurements. Where 17 saddles from the same search were set against experiments, mostly for small molecules on silicon and metals, r²SCAN+rVV10's energy from the gas was off by 0.38 eV on average (70% of their mean size), and too low in 16. RPBE has no dispersion term, so can put a state that dispersion binds, as it does a large adsorbed molecule, far too high. The methods' agreement is therefore also counted without it."], "members": [{"member": "2", "note": "Its own record lists a doubt. It counts from a form of the surface 1.27 eV below the prepared one. In its path's product the new halogen lies nearer to a second cation, Ti93.", "r²SCAN+rVV10": -0.3, "HSE06-D3(BJ)": -0.33, "rev-vdW-DF2": -0.23, "RPBE": 0.13, "ωB97M-V": -0.29}, {"member": "3", "note": "Its own record lists a doubt. Its path starts after some of the surface's atoms have changed their bonds, whose barrier wasn't calculated. On its path the gas has already split at other atoms by intermediate 2, at -1.07 eV in r²SCAN+rVV10, and the way on to the named cation is uphill. In its path's product the new halogen lies nearer to a second cation, Ti96.", "HSE06-D3(BJ)": -0.66, "rev-vdW-DF2": -0.52, "RPBE": -0.08, "ωB97M-V": -0.6}]}]}